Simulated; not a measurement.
{"formula": "Zn2TeSe", "space_group": "Cm", "property": "point defect", "of": {"defect": "Se on Te's site", "site": ["Te", "2a", 0.6761, 0, 0.54]}, "method": {"name": "HSE06 supercell at one k-point, with the atoms held where r²SCAN+rVV10 left them after a search in PBEsol, and corrected for its size", "program": "VASP 6.6.1, with our DFT code for the band gap and the permittivities, and pydefect 0.10.1 for the correction", "known_error": "This sort of defect wasn't checked systematically, but donors' levels deeper than 0.1 eV were 0.3 eV from measured ones on average, and anion vacancies' 0.5 eV."}, "notes": ["Charges from +2 to −2 were calculated, in a supercell of 48 atoms whose images lie 11.0 Å apart. There, at one mean-value k-point, away from Γ, VASP relaxed 18 defect structures with PBEsol, and then, with r²SCAN+rVV10, the best at each charge that the defect held. A relaxation stops, often at its first step in the second functional, once it is predicted to gain under 4 meV more in the first or 8 meV in the second, and that gain is counted. One that runs out of steps may have up to 50 meV left. The size correction (after Kumagai and Oba) uses a static permittivity of 9.9 to 10.1 by axis. Of two sites it is on the one that is lowest at a charge of 0, by 0.00 eV in PBEsol. Its other charges were started only there, and on another site its levels may differ.", "An electron that might trap itself beside it wasn't sought. Only the nearest neighbours are listed, so longer bonds may be left out.", "The remaining notes are on the crystal's structure and ground state.", "The gap in r²SCAN+rVV10 is typically 20 to 30% too narrow, by our tests.", "With spin–orbit coupling a gap in r²SCAN+rVV10 is usually too narrow, so it needn't be nearer the real one than the gap without."], "caution": "Some of these results are doubtful; see the notes after them.", "structure": {"cell": {"a": 13.736, "b": 4.154, "c": 7.17, "beta": 100.22}, "sites": [["Zn", "2a", 0, 0, 0], ["Zn", "2a", 0.2363, 0, 0.7482], ["Zn", "2a", 0.4827, 0, 0.4668], ["Zn", "2a", 0.7463, 0, 0.2215], ["Te", "2a", 0.4301, 0, 0.8009], ["Te", "2a", 0.6761, 0, 0.54], ["Se", "2a", 0.1819, 0, 0.0543], ["Se", "2a", 0.9276, 0, 0.2906]], "relaxed_in": "r²SCAN+rVV10", "starting_structure": "a calculated one from the Alexandria database"}, "values": {"host_band_gap_eV": 2.1, "stable_charges": [0], "transition_levels": []}, "ground_state": {"method": "r²SCAN+rVV10", "program": "our DFT code", "energy_above_hull_meV_per_atom": 18, "magnetic_order": "none"}, "notes_on_the_results": {"notes": ["VASP then ran HSE06 on one of the defect's structures and on the perfect cell, with the atoms held. Those are the states that were stable in r²SCAN or might become so, and the hybrid hasn't tested any other charge. The valence-band top is the perfect cell's highest level, moved by r²SCAN's step from its k-point to the true top, and the gap of 2.1 eV is HSE06's by our DFT code. These values leave out spin–orbit coupling, which narrows the ground state's gap by 0.17 eV.", "The defect is neutral at every Fermi level, with no level found in the gap. No positive state was found to be stable in the gap. No negative state was found to be stable in the gap.", "Counting from the valence-band top, the study from r²SCAN+rVV10's energies, in the same gap, has no level in the gap.", "At a charge of 0, it has 4 Zn at 2.47 to 2.51 Å, where Te had 4 Zn at 2.61 to 2.63 Å.", "Another form of this crystal is 4 meV per atom lower, so this one may be unstable to a distortion that this supercell can't hold."]}, "run_times": {"this_property": ["Our DFT code, r²SCAN single point, 2 runs (8 atoms): 9 s (60 k-points) and 20 s (192 k-points) on 4 vCPUs (AMD EPYC).", "Our DFT code, r²SCAN single point with band energies, 4 runs (8 atoms): from 11 s (60 k-points, bands at 15 k-points) to 27 s (60 k-points, bands at 108 k-points) on 4 vCPUs (AMD EPYC), summing to 63 s.", "Our DFT code, HSE06 single point with band energies (8 atoms, 64 k-points, bands at 1 k-point): 72 s on 16 vCPUs (AMD EPYC).", "Our DFT code, r²SCAN DFPT Γ-point phonons, permittivity and Born charges with their ground state (8 atoms, 80 k-points, 480-point k-mesh for the density and further k-points of its own for the field's response): 2.2 min on 16 vCPUs (AMD EPYC).", "pydefect, finite-size charge corrections, 14 runs: 2 to 3 s each on 4 vCPUs, summing to 31 s.", "Its runs, timed or not, include those on the perfect crystal, and the semilocal search for the defect's structures."]}}